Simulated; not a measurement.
{"formula": "Ba8As4Br3Cl", "space_group": "R-3m", "property": "pair of antisites", "of": {"defect": "As and Ba on each other's sites", "ends_as": "another defect, in which an exchanged atom lies far from the site that it was given", "charge": 0}, "method": {"name": "r²SCAN+rVV10 supercell, relaxed in a fixed cell", "program": "dft", "known_error": "It wasn't checked against measurement; in our tests larger cells changed it by up to 0.52 eV, and may change it by more where the two atoms aren't neighbours or leave their sites."}, "notes": ["Two nearby atoms of unlike elements, from among As and Ba, were exchanged in a supercell of 64 atoms that repeats every 13.4 Å, and all atoms were relaxed in the fixed cell.", "This functional tends to spread electrons that may really be localised, with a distortion and a deep level, and no starting structure was made to localise a single one.", "Only the neutral defect was calculated, though in a crystal with a gap a charged one may cost less.", "An element's sites are numbered in the order in which the structure lists them.", "The remaining notes are on the crystal's structure and ground state.", "The gap in r²SCAN+rVV10 is typically 20 to 30% too narrow, by our tests."], "caution": "Some of these results are doubtful; see the notes after them.", "values": {"energy_to_exchange_two_nearby_atoms_eV": 8.08}, "structure": {"cell": {"a": 9.505, "c": 23.044}, "sites": [["Ba", "6c", 0, 0, 0.2595], ["Ba", "18h", 0.1655, 0.8345, 0.5922], ["As", "3a", 0, 0, 0], ["As", "9e", 0.5, 0, 0], ["Br", "9d", 0.5, 0, 0.5], ["Cl", "3b", 0, 0, 0.5]], "relaxed_in": "r²SCAN+rVV10", "starting_structure": "a calculated one from the Alexandria database"}, "ground_state": {"method": "r²SCAN+rVV10", "program": "dft", "energy_above_hull_meV_per_atom": 2, "magnetic_order": "none"}, "notes_on_the_results": {"notes": ["The cheapest pair that stays exchanged is As2–Ba1 (7.46 Å), whose exchange takes 8.08 eV.", "The exchanged Ba ends 1.9 Å from the site that it was given, so the energy is that of what the swap turns into, and not of a plain pair of antisites. The distances that shorten by 0.4 Å or more, to under 3.6 Å, are 1 As–Ba from 4.75 to 3.02 Å, 1 As–Ba from 4.75 to 3.12 Å, 1 Ba–Br from 4.72 to 3.32 Å, 3 As–Ba from 4.37 to 3.40 Å and 2 As–As from 3.23 to 2.54 Å. In all, 2 As and 4 Ba move by 0.6 to 1.9 Å.", "It has a moment of 0.89 μB. This cell's electrons don't divide between the spins in whole numbers, as a lone defect's would, so its moment is unsure. The crystal's gap in r²SCAN+rVV10 is 1.31 eV, and the swap leaves 5.0 electrons in it, about 0.8 eV above the valence band (from 0.6 to 1.0 eV in this cell), and 1.0 electrons in the conduction band or near it. Further filled levels lie up to about 0.1 eV above the valence band. Electrons or holes crowd the band of so small a cell, and an estimate of that, 0.11 eV, has been taken off the energy. Even so, the swap's energy can lie 0.5 eV from a lone one's.", "A learned potential (PET-OMat) gave DFT its first guesses, and found no other low minimum by pushing the atoms around this pair, leaving aside any in which it goes back. Also relaxed: As1–Ba1 (5.75 Å) from its first guess, 0.09 eV higher; As1–Ba1 (5.75 Å) from a pushed guess, 0.23 eV higher; As2–Ba2 (5.97 Å) from its first guess, 0.35 eV higher; As2–Ba2 (5.76 Å) from a pushed guess, 0.41 eV higher; As2–Ba2 (5.73 Å), 0.45 eV higher; As2–Ba2 (5.97 Å) from a pushed guess, 0.46 eV higher; As2–Ba2 (5.76 Å) from its first guess, 0.46 eV higher; As1–Ba1 (5.98 Å), 1.12 eV higher. As2–Ba2 (3.23 Å), As2–Ba1 (3.23 Å) and As1–Ba2 (3.25 Å) don't count, since on relaxing one of the two atoms goes back to its own site. But the exchange of As2–Ba2 (3.23 Å) then leaves another defect, with an atom of As 2.5 Å from the nearest As site. That takes only about 4.0 eV, on the relaxation's k-points and with no further check, so the crystal may disorder more easily than its swap suggests. Further pairs were relaxed only with that potential, which can't rule out another As2–Ba1 (7.46 Å), As1–Ba2 (7.45 Å) and another As1–Ba2 (7.45 Å)."]}, "run_times": {"this_property": ["The learned potential PET-OMat, relaxations of a supercell with an antisite pair, 2 runs (64 atoms): 82 s (5 defect positions) and 82 s (7 defect positions) on 16 vCPUs.", "r²SCAN+rVV10 relaxation in a fixed cell, 28 runs (64 atoms, 4 k-points): from 24 s (6 steps) to 4.9 min (spin-polarised, 7 steps) on 16 vCPUs, summing to 57 min.", "r²SCAN+rVV10 single point, 26 runs (64 atoms, spin-polarised): from 26 s to 5.8 min (both of those: 4 k-points) on 16 vCPUs, summing to 54 min.", "r²SCAN+rVV10 single point, 2 runs (16 atoms): 12 s (16 k-points) and 18 s (32 k-points) on 4 vCPUs (Intel Xeon).", "Together these used 30 vCPU-hours.", "Its runs, timed or not, include those on the perfect crystal."]}}